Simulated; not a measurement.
{"guest": "Nb", "face": "θ-CuAl₂(001)", "about": "Nb in place of Al, from the face inwards. That bears on whether it gathers at the face of a growing film of CuAl2, or is buried in it. The face was cut from the crystal with a = 6.04, c = 4.87 Å, with Al outermost.", "method": "Plane-wave PAW DFT in VASP 6.6.1, with its usual datasets at 450 eV. rev-vdW-DF2 made the structures, from the proposals of the learned potential PET-MAD. RPBE, BEEF-vdW and r²SCAN+rVV10 are single points on those, with all lengths scaled to each one's own lattice. The face is an ideal one, in a small cell with no other defect, and energies are electronic unless they say otherwise. The slab is Al48Cu20, 11.9 Å thick with its lowest 24 atoms held, in a cell of 0.73 nm² by 25.7 Å. Its k-mesh is 3×3 for structures and 4×4 shifted for energies, which are extrapolated from a Gaussian smearing of 0.2 eV, and have a dipole correction. The slab's runs have no spin, and each state was tested for a magnet from one start in rev-vdW-DF2. Against rev-vdW-DF2's, lengths are +1.1% in RPBE, +0.4% in BEEF-vdW, -1.1% in r²SCAN+rVV10. The guest is counted from solid Nb, and the atom that it replaces from solid Al, which needn't be in equilibrium with this compound.", "search": "One Al atom was replaced in each of 3 of its planes. At each site, PET-MAD relaxed 32 starts up to 1.5 Å off the site, and DFT the lowest one or two that stayed within 2.4 Å of it and left the other atoms on theirs. Any structure in which whole planes of the film had slid was set aside, even if lower, since these values are for the unfaulted film. The guest may be lower between the atoms, on top of the face, or where a neighbour has filled the site, none of which is sought here, and nor is any barrier.", "known_errors": ["Our check against measurements, mostly quoted ones, had only lone atoms in pure metals, with no halogen and only two on a lattice site. It added the interstitials' zero-point energies. For the deepest H's energy against the enthalpy of solution in the bulk, in 14 cases (H), rev-vdW-DF2 was off by a mean 0.11 eV (24% of their mean size), and by 21% in the changes between them, which met our mark. The first figure is 42% in RPBE, 52% in BEEF-vdW and 23% in r²SCAN+rVV10. For the face's state against the deepest, beside the enthalpy of segregation, in 15 cases (C, S, Si and H), rev-vdW-DF2 was off by a mean 0.29 eV (23% of their mean size), and by 56% in the changes between them, which missed our mark. The first figure is 25% in RPBE, 25% in BEEF-vdW and 30% in r²SCAN+rVV10. Those on a lattice site were off by 0.70 eV (50%) and 0.75 eV (79%), against measurements that we had marked beforehand as weak.", "In random samples, the differences between a case's states and tops moved by a mean 0.01 eV (1% of their mean size) and at most 0.10 eV, in 174 cases, with two more k-points each way in rev-vdW-DF2. Lone atoms' formation energies then moved by a mean 0.01 eV (1% of their mean size) and at most 0.14 eV, in 171 cases. The Bader charges' grid wasn't tested.", "Our DFT code, a second code with its own datasets, differed on the energies between states and tops by a mean 0.02 eV (1% of their mean size) and at most 0.14 eV, in 122 cases, and in r²SCAN+rVV10 by a mean 0.02 eV (1% of their mean size) and at most 0.15 eV, in 122 cases. It didn't repeat the formation energies.", "On lattice sites, a larger slab moved those differences in rev-vdW-DF2 by a mean 0.11 eV (13% of their mean size) and at most 0.53 eV, in 18 cases, and the formation energies by a mean 0.09 eV (5% of their mean size) and at most 0.59 eV, in 20 cases.", "Between the atoms, a larger slab moved those differences in rev-vdW-DF2 by a mean 0.08 eV (4% of their mean size) and at most 0.37 eV, in 9 cases, and the formation energies by a mean 0.05 eV (4% of their mean size) and at most 0.20 eV, in 9 cases.", "With three times the starts, on the same potential, 1 of 119 states and 1 of 15 tops were new or over 0.05 eV lower."], "sites": [{"site_under_the_outermost_atoms_Å": 0.0, "the_guest_lies": "beside or over the vacancy, rather than in it", "formation_energy_eV": {"rev-vdW-DF2": 0.86, "RPBE": 0.7, "BEEF-vdW": 0.66, "r²SCAN+rVV10": 0.64, "range": "0.22 eV, 31% of their mean size", "signs": "agree"}, "energy_over_that_at_4.7_Å_eV": {"rev-vdW-DF2": 0.61, "RPBE": 0.49, "BEEF-vdW": 0.49, "r²SCAN+rVV10": 0.53, "range": "0.12 eV, 23% of their mean size", "signs": "agree"}, "in_rev-vdW-DF2": {"move_off_the_site_Å": 0.96, "height_over_the_clean_face's_outermost_atoms_Å": -0.16, "nearest_neighbours_Å": {"Al": [2.64, 2.64, 2.65, 2.93, 2.95, 2.98], "Cu": [2.83, 2.84]}, "bader_charge_e": -0.24, "largest_move_of_a_film_atom_Å": 1.06, "it_and_its_neighbours_Å": "Nb 0.00 0.00 -0.16; Al 0.41 -1.37 -2.37; Al 0.40 1.38 -2.37; Al 2.53 0.01 0.64; Cu -1.67 -2.16 -0.90; Cu -1.67 2.17 -0.90; Al 0.47 2.88 0.19; Al 0.46 -2.90 0.17; Al -2.28 0.00 -2.08"}}, {"site_under_the_outermost_atoms_Å": 2.3, "the_guest_lies": "in the site", "formation_energy_eV": {"rev-vdW-DF2": 0.47, "RPBE": 0.42, "BEEF-vdW": 0.39, "r²SCAN+rVV10": 0.29, "range": "0.18 eV, 46% of their mean size", "signs": "agree"}, "energy_over_that_at_4.7_Å_eV": {"rev-vdW-DF2": 0.22, "RPBE": 0.21, "BEEF-vdW": 0.22, "r²SCAN+rVV10": 0.18, "range": "0.04 eV, 19% of their mean size", "signs": "agree"}, "in_rev-vdW-DF2": {"move_off_the_site_Å": 0.11, "height_over_the_clean_face's_outermost_atoms_Å": -2.24, "nearest_neighbours_Å": {"Cu": [2.67, 2.67, 2.69, 2.69], "Al": [2.74, 2.84, 2.84, 3.0, 3.0, 3.03, 3.03, 3.1, 3.11, 3.19, 3.2]}, "bader_charge_e": 0.27, "largest_move_of_a_film_atom_Å": 0.38, "it_and_its_neighbours_Å": "Nb 0.00 0.00 -2.24; Cu -0.79 -2.24 -3.46; Cu -0.79 2.24 -3.46; Cu -0.68 2.17 -0.82; Cu -0.68 -2.17 -0.81; Al 2.73 0.00 -2.31; Al -1.77 0.01 -0.02; Al -1.52 0.00 -4.64; Al 1.52 -1.30 0.00; Al 1.51 1.31 0.00; Al 1.28 -1.34 -4.63; Al 1.28 1.34 -4.63; Al -2.79 -1.36 -2.30; Al -2.79 1.36 -2.30; Al 1.40 -2.87 -2.27; Al 1.40 2.88 -2.27"}}, {"site_under_the_outermost_atoms_Å": 4.7, "the_guest_lies": "in the site", "formation_energy_eV": {"rev-vdW-DF2": 0.25, "RPBE": 0.21, "BEEF-vdW": 0.17, "r²SCAN+rVV10": 0.11, "range": "0.14 eV, 76% of their mean size", "signs": "agree"}, "in_rev-vdW-DF2": {"move_off_the_site_Å": 0.26, "height_over_the_clean_face's_outermost_atoms_Å": -4.7, "nearest_neighbours_Å": {"Al": [2.67, 2.86, 2.92, 2.94, 2.94, 2.98, 2.98, 3.11, 3.11], "Cu": [2.7, 2.7, 2.73, 2.73]}, "bader_charge_e": 0.14, "largest_move_of_a_film_atom_Å": 0.21, "it_and_its_neighbours_Å": "Nb 0.00 0.00 -4.70; Al -2.67 0.00 -4.69; Cu 0.98 -2.22 -5.89; Cu 0.98 2.22 -5.89; Cu 0.96 -2.20 -3.40; Cu 0.96 2.20 -3.40; Al 1.69 0.00 -7.01; Al 1.65 0.00 -2.29; Al -1.11 -1.34 -7.07; Al -1.11 1.34 -7.07; Al -1.16 1.32 -2.30; Al -1.16 -1.32 -2.30; Al -1.18 2.87 -4.68; Al -1.18 -2.88 -4.68"}}], "run_times": ["rev-vdW-DF2 single points on a crystal at several volumes in VASP, 3 runs (1 to 6 atoms): 364 to 532 s each on 16 vCPUs (AMD EPYC).", "RPBE single points on a crystal at several volumes in VASP, 3 runs (1 to 6 atoms): 19 to 125 s each on 16 vCPUs (AMD EPYC, Intel Xeon).", "BEEF-vdW single points on a crystal at several volumes in VASP, 3 runs (1 to 6 atoms): 347 to 625 s each on 16 vCPUs (AMD EPYC).", "r²SCAN+rVV10 single points on a crystal at several volumes in VASP, 3 runs (1 to 6 atoms): 96 to 693 s each on 16 vCPUs (AMD EPYC).", "a search with the learned potential PET-MAD, 4 runs (68 atoms): 59 to 86 s each on 16 vCPUs (AMD EPYC).", "rev-vdW-DF2 relaxation of a slab in VASP, with the learned potential PET-MAD choosing the steps, 7 runs (68 atoms): 579 to 959 s each on 16 vCPUs (AMD EPYC, Intel Xeon).", "rev-vdW-DF2 single point on a slab in VASP, with Bader's charges by critic2, 5 runs (68 atoms): 421 to 722 s each on 16 vCPUs (AMD EPYC, Intel Xeon).", "RPBE, BEEF-vdW and r²SCAN+rVV10 single points on a slab in VASP, 4 runs (68 atoms): 1,635 to 2,288 s each on 16 vCPUs (AMD EPYC, Intel Xeon).", "rev-vdW-DF2 test for spin in VASP, 4 runs (68 atoms): 1,187 to 2,000 s each on 16 vCPUs (AMD EPYC, Intel Xeon)."]}